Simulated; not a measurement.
{"property": "formation energy and charge levels of a defect in a 2D semiconductor or insulator", "host": "monolayer WS₂ (2H)", "formula": "WS2", "defect": "N on a site of S", "symbol": "N_S", "series": ["Atoms on a site of S, in monolayer WS₂, with what is put in changing", "Monolayers with N on the site of an anion, with the host changing", "N_S in monolayer WS₂, with the biaxial strain changing"], "method": "Plane-wave PAW DFT in our DFT code, on a free-standing monolayer that repeats only in its plane, with no symmetry and no vibrations. r²SCAN+rVV10 made 58 rough relaxations in a cell of 48 sites at one k-point, from different sites, remade bonds, random moves and net spins, and from the lowest neutral shapes among 120 relaxations in the learned potential PET-MAD and in another. r²SCAN+rVV10 relaxed the lowest few at each charge in the main cell of 108 sites at Γ, and HSE06, which has no dispersion here, relaxed the lowest few of those, and each charge's shape at the next. r²SCAN+rVV10 also tried HSE06's lowest. rev-vdW-DF2 relaxed only r²SCAN+rVV10's lowest, or failing that HSE06's. Each of these three functionals has its own lattice, which is held. Forces were brought under 0.025 eV/Å. The charges from −2 to +2 were tried. The screened hybrid is a single point on HSE06's structure. It is r²SCAN with a share of exact exchange that follows the sheet's calculated screening, from 7% at short range to 100% at long range. Spin–orbit coupling is only in the values that name it, which are single points with any moment along the normal. Each listed charge's lowest state in the main cell was tested by our DFT code's search for lower electronic states. A charged cell is corrected to a lone defect by our own form of the dielectric-slab correction (after Komsa and others, Phys. Rev. X 4, 031044), with r²SCAN+rVV10's static polarisabilities and the far atoms' potentials. The large cell has 243 sites.", "lab_check_and_known_error": "This kind missed its lab check for levels, sites and ionisation energies, and passed it for the type of doping. The levels were measured by tunnelling in Mo and W dichalcogenides on substrates, while these sheets are free, and are themselves uncertain by 0.1 to 0.35 eV. With spin–orbit shifts added, HSE06's one-electron levels missed 21 measured depths by 0.30 eV on average (14% of the gap, against a mark of 10%), mostly by being shallower, and ordered 87% of clearly different pairs rightly. Its charge transition levels missed 12 by 0.29 eV (15%), the screened hybrid's by 0.27 (14%), and both ordered only 55% rightly. HSE06 had the measured type of doping in 24 of 26 cases, and the site, shape or spin in 10 of 14, some of them measured on thicker crystals, and two hosts' ionisation energies missed by 3% on average. Before doubtful measurements were set aside those were 25 of 29, 10 of 15 and, for three hosts, 6%. No formation energy was checked against a measurement. In r²SCAN+rVV10, and mostly in Mo and W dichalcogenides, a cell about twice as large moved formation energies and levels by 0.02 eV on average (under 1% of the mean energy or gap), though a shallow carrier's can move by 0.2. In that functional VASP repeated 49 formation energies to 0.02 eV on average (0.7% of their mean size), and 99 levels to under 0.01 eV (0.3% of the gap). In 59 cases from across this kind, a search with three times the starts found an HSE06 state that was over 0.1 eV lower (4% of a typical gap) at 10 of 195 charges, by up to 0.85 eV, though at none in a Mo or W dichalcogenide.", "definitions": "A defect counts as named while its guests stay near their sites and no other atom leaves its own by most of a bond. Other defects of the same atoms, such as swaps, weren't searched in full. Charge transition levels are thermodynamic, between the lowest shapes and spins found at each charge, and include the weakly screened energy of charging a sheet in vacuum. Of the band gaps, only the screened hybrid's and G₀W₀'s have that energy too, so a level just beyond another method's edge (a negative depth) can be inside a free sheet's gap. The screened hybrid's depths can be a few tenths of an eV too large, as its gap is mostly wider than G₀W₀'s and lacks spin–orbit coupling. A substrate or a dielectric would narrow the gap, and make donors and acceptors shallower. A carrier spreads over the cell if its mean weight on the outer half of the atoms is over 60% of that on all. A charge that is only such a carrier isn't counted, and a method that doesn't hold a charge has no value for its levels. A defect that is positive at mid-gap acts as a donor, and one that is negative as an acceptor, while a neutral one may still be a deep trap. There two charges are given where a level lies within 0.1 eV, and a neutral defect's spread carrier counts as given up. The screening length is 2π times the in-plane polarisability. One-electron levels are Kohn–Sham eigenvalues above that method's valence band, aligned by the far atoms with no charge correction. They're among the ten bands on either side of the last filled one, less those that spread over the cell. Without spin or spin–orbit coupling each holds two electrons. HSE06's solid reservoirs have r²SCAN+rVV10's cells, which are scaled to its own minimum unless they hold layers, chains or molecules. In a limit that is rich in one of the host's elements, the monolayer sets the other's, and no further compound is considered. A method in which the monolayer is unstable against its elements has no such limits. Heights count from the bent sheet, and nearest atoms are in Å from the defect's middle, with z along the normal. Moments are Hirshfeld's. A small v is a vacancy.", "notes": ["At the charge +2, r²SCAN+rVV10 didn't hold a further hole at the defect.", "At the charge -2, r²SCAN+rVV10 didn't hold a further electron at the defect."], "host_values": {"lattice_constants_Å": {"HSE06": [3.159], "r²SCAN+rVV10": [3.17], "rev-vdW-DF2": [3.173]}, "bonds_in_HSE06_Å": {"W–S": [2.4]}, "band_gap_eV": {"HSE06": 2.36, "screened hybrid": 2.93, "r²SCAN+rVV10": 1.97, "rev-vdW-DF2": 1.86, "r²SCAN+rVV10 with spin–orbit coupling": 1.71, "G₀W₀ from r²SCAN, on HSE06's structure": 2.7}, "valence_band_from_the_vacuum_eV": {"HSE06": -6.11, "screened hybrid": -6.43, "r²SCAN+rVV10": -5.95, "rev-vdW-DF2": -5.93, "r²SCAN+rVV10 with spin–orbit coupling": -5.72}, "static_screening_length_in_r²SCAN+rVV10_Å": 37.7, "formation_energy_eV_per_formula_unit": {"HSE06": -2.74, "r²SCAN+rVV10": -2.55, "rev-vdW-DF2": -2.49}}, "formation_energy_when_neutral_eV": {"from N₂ gas and α-S": {"HSE06": 2.07, "r²SCAN+rVV10": 1.68, "rev-vdW-DF2": 1.62, "r²SCAN+rVV10 in the large cell": 1.67}, "on the two limits": "They are lower bounds, since a guest's own compounds with the host's elements may form first, which can raise them by several eV.", "W-rich, with N from N₂ gas": {"HSE06": 0.69, "r²SCAN+rVV10": 0.4, "rev-vdW-DF2": 0.38}, "S-rich, with N from N₂ gas": {"HSE06": 2.07, "r²SCAN+rVV10": 1.68, "rev-vdW-DF2": 1.62}}, "charge_with_the_Fermi_level_at_mid_gap": {"HSE06": "-1", "screened hybrid": "-1", "r²SCAN+rVV10": "0 or -1", "rev-vdW-DF2": "-1"}, "charges_stable_within_the_gap": {"HSE06": [0, -1], "screened hybrid": [1, 0, -1]}, "charge_transition_levels": [{"transition": "(+1/0)", "from_the_vacuum_eV": {"HSE06": -6.23, "screened hybrid": -6.22, "r²SCAN+rVV10": -6.1, "rev-vdW-DF2": -6.12, "r²SCAN+rVV10 with spin–orbit coupling": -6.08, "r²SCAN+rVV10 in the large cell": -6.1}, "above_the_valence_band_eV": {"HSE06": -0.12, "screened hybrid": 0.21, "r²SCAN+rVV10": -0.15, "rev-vdW-DF2": -0.19, "r²SCAN+rVV10 with spin–orbit coupling": -0.35, "r²SCAN+rVV10 in the large cell": -0.15}, "below_the_conduction_band_eV": {"HSE06": 2.48, "screened hybrid": 2.72, "r²SCAN+rVV10": 2.12, "rev-vdW-DF2": 2.06, "r²SCAN+rVV10 with spin–orbit coupling": 2.07, "r²SCAN+rVV10 in the large cell": 2.12}}, {"transition": "(0/-1)", "from_the_vacuum_eV": {"HSE06": -5.09, "screened hybrid": -5.1, "r²SCAN+rVV10": -5.06, "rev-vdW-DF2": -5.12, "r²SCAN+rVV10 with spin–orbit coupling": -5.05, "r²SCAN+rVV10 in the large cell": -5.06}, "above_the_valence_band_eV": {"HSE06": 1.02, "screened hybrid": 1.33, "r²SCAN+rVV10": 0.89, "rev-vdW-DF2": 0.81, "r²SCAN+rVV10 with spin–orbit coupling": 0.67, "r²SCAN+rVV10 in the large cell": 0.89}, "below_the_conduction_band_eV": {"HSE06": 1.34, "screened hybrid": 1.6, "r²SCAN+rVV10": 1.08, "rev-vdW-DF2": 1.05, "r²SCAN+rVV10 with spin–orbit coupling": 1.04, "r²SCAN+rVV10 in the large cell": 1.08}}], "agreement_of_the_methods": "HSE06, r²SCAN+rVV10 and rev-vdW-DF2 agree on the sign of the formation energy from the elements, and span 0.45 eV, or 22% of the largest. HSE06, screened hybrid, r²SCAN+rVV10 and rev-vdW-DF2 agree on its charge at mid-gap, though a level lies close to there. From the vacuum, the 4 functionals' (+1/0) levels span 0.13 eV, or 6% of HSE06's gap. From the vacuum, the 4 functionals' (0/-1) levels span 0.06 eV, or 3% of HSE06's gap.", "states": [{"charge": 1, "method": "HSE06", "net_spin_μB": 0, "structure": "One N lies 0.65 Å inwards from a site of S, with 3 W at 1.98 Å.", "Bader_charges_e": ["N -1.25"], "one_electron_levels_in_the_gap_eV": {"HSE06": ["0.45: empty, 49% on W, 37% on S, 15% on N"], "r²SCAN+rVV10 with spin–orbit coupling": ["0.06 (×2): empty"]}, "charge_correction_eV": 0.77, "nearest_atoms": ["N 0.00 0.00 0.85", "W 0.00 -1.74 -0.09", "W 1.51 0.87 -0.09", "W -1.51 0.87 -0.09", "S 0.00 0.00 -1.79", "S -1.55 2.70 1.50", "S -3.11 -0.01 1.50", "S 1.56 -2.69 1.50", "S 3.11 -0.01 1.50", "S 1.55 2.70 1.50", "S -1.56 -2.69 1.50"]}, {"charge": 0, "method": "HSE06", "net_spin_μB": 1, "structure": "One N lies 0.61 Å inwards from a site of S, with 3 W at 2.00 Å.", "largest_moments_μB": ["N 0.31"], "Bader_charges_e": ["N -1.24"], "one_electron_levels_in_the_gap_eV": {"HSE06": ["0.11: up, filled, 53% on W, 38% on S, 8% on N", "0.84: down, empty, 42% on W, 35% on S, 22% on N"], "r²SCAN+rVV10 with spin–orbit coupling": ["0.30: empty"]}, "nearest_atoms": ["N 0.00 0.00 0.89", "W 0.00 -1.74 -0.09", "W -1.51 0.87 -0.09", "W 1.51 0.87 -0.09", "S 0.00 0.00 -1.78", "S -1.55 2.69 1.50", "S 1.55 -2.68 1.50", "S 3.10 0.00 1.50", "S 1.55 2.69 1.50", "S -3.10 0.00 1.50", "S -1.55 -2.68 1.50"]}, {"charge": -1, "method": "HSE06", "net_spin_μB": 0, "structure": "One N lies 0.55 Å inwards from a site of S, with 3 W at 2.01 Å.", "Bader_charges_e": ["N -1.31"], "one_electron_levels_in_the_gap_eV": {"HSE06": ["0.46: filled, 47% on W, 35% on S, 18% on N"], "r²SCAN+rVV10 with spin–orbit coupling": ["0.29 (×2): filled"]}, "charge_correction_eV": 0.8, "nearest_atoms": ["N 0.00 0.00 0.95", "W 1.49 0.86 -0.09", "W 0.00 -1.72 -0.09", "W -1.49 0.86 -0.09", "S 0.00 0.00 -1.79", "S -1.55 2.67 1.51", "S 1.54 -2.68 1.51", "S -3.09 0.01 1.51", "S -1.54 -2.68 1.51", "S 3.09 0.01 1.51", "S 1.55 2.67 1.51"]}], "run_times": ["r²SCAN+rVV10 single point in our DFT code (48 atoms): 13 s on 4 vCPUs (AMD EPYC).", "r²SCAN+rVV10 rough relaxations of the search, up to eight in turn, in our DFT code, 14 runs (48 atoms): 20 to 1,942 s each on 4 vCPUs (AMD EPYC, Intel Xeon).", "relaxations with a learned potential, and not DFT (48 atoms): 4 s on one shared H100.", "relaxations with the learned potential PET-MAD, and not DFT (48 atoms): 96 s on 16 vCPUs (Intel Xeon).", "r²SCAN+rVV10 single point in our DFT code, 5 runs (108 atoms): 25 to 54 s each on 16 vCPUs (AMD EPYC).", "r²SCAN+rVV10 relaxation in our DFT code, 5 runs (108 atoms): 43 to 490 s each on 16 vCPUs (AMD EPYC, Intel Xeon).", "HSE06 single point in our DFT code (108 atoms): 15 s on one H200.", "HSE06 relaxation in our DFT code (108 atoms): 19 s on one H200.", "HSE06 relaxation in our DFT code, 2 runs (108 atoms): 13 to 18 s each on one H100.", "HSE06 search for a lower electronic state in our DFT code, 2 runs (108 atoms): 49 to 68 s each on one H200.", "r²SCAN+rVV10 search for a lower electronic state in our DFT code, 3 runs (108 atoms): 130 to 228 s each on 16 vCPUs (AMD EPYC).", "screened hybrid single point in our DFT code (108 atoms): 26 s on one H100.", "screened hybrid single point with a search for a lower electronic state in our DFT code (108 atoms): 44 s on one H100.", "rev-vdW-DF2 single point in our DFT code (108 atoms): 22 s on 16 vCPUs (AMD EPYC).", "rev-vdW-DF2 relaxation with a search for a lower electronic state in our DFT code, 3 runs (108 atoms): 51 to 115 s each on 16 vCPUs (AMD EPYC).", "r²SCAN+rVV10 spin–orbit single point in our DFT code (108 atoms): 12 s on one H200.", "r²SCAN+rVV10 spin–orbit single point with a search for a lower electronic state in our DFT code, 3 runs (108 atoms): 20 to 31 s each on one H200.", "r²SCAN+rVV10 single point in our DFT code (243 atoms): 13 s on one H200.", "r²SCAN+rVV10 relaxation in our DFT code, 2 runs (243 atoms): 21 to 25 s each on one H200.", "HSE06 search for a lower electronic state in our DFT code (108 atoms): 35 s on one H100.", "screened hybrid single point with a search for a lower electronic state in our DFT code, 2 runs (108 atoms): 39 to 87 s each on one H200.", "r²SCAN+rVV10 relaxation in our DFT code (243 atoms): 16 s on one H100."]}